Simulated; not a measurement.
{"formula": "Al5O6(BO3)", "space_group": "Cmc2_1", "property": "surface energy and band edges", "of": {"face": "(1 1 0)", "termination": "B, with O at 0.17 Å beneath it as cut"}, "method": {"name": "r²SCAN on a slab, with HSE06 for the band edges that are marked so", "program": "dft", "known_error": "In our tests on ten faces, ionisation energies were on average 0.4 eV off in HSE06 and 0.8 in r²SCAN, and up to 1.1 and 1.7 too low (MgO), and seven faces' affinities 0.3 and 0.4 eV off on average, and up to 0.9 and 1.2; the surface energy is untested."}, "notes": ["The band edges are the crystal's own, and leave out the face's states in the gap.", "The cut parts a slightly buckled plane of atoms, and a face that ends in the whole plane can have very different values.", "The cut breaks 9.7 Al–O (1.76 to 1.91 Å) and 6.5 B–O (1.36 to 1.38 Å) bonds per nm², for the two new faces together.", "The slab is bare and stoichiometric. A learned potential (PET-OMat) chose its cut and starting positions, from which r²SCAN relaxed it, with its middle held. A reconstruction may have been missed.", "The remaining notes are on the crystal's structure and ground state.", "The gap in r²SCAN is typically 20 to 30% too narrow, by our tests."], "caution": "Some of these results are doubtful; see the notes after them.", "structure": {"cell": {"a": 5.678, "b": 14.997, "c": 7.698}, "sites": [["Al", "4a", 0, 0.0563, 0.0001], ["Al", "4a", 0, 0.2031, 0.3508], ["Al", "4a", 0, 0.2444, 0], ["Al", "8b", 0.248, 0.116, 0.6844], ["B", "4a", 0, 0.4847, 0.4623], ["O", "4a", 0, 0.0456, 0.6115], ["O", "4a", 0, 0.1478, 0.1473], ["O", "4a", 0, 0.1695, 0.8161], ["O", "4a", 0, 0.3088, 0.2489], ["O", "4a", 0, 0.4536, 0.0911], ["O", "8b", 0.2104, 0.4523, 0.398], ["O", "8b", 0.2428, 0.1903, 0.4843]], "relaxed_in": "r²SCAN", "starting_structure": "a calculated one from the Materials Project", "slab": {"atoms": 90, "thickness_A": 15.9, "surface_cell": {"a": 7.7, "b": 8.02, "gamma": 90.0}}}, "values": {"surface_energy_J_per_m2": 1.98, "ionisation_energy_eV": 8.39, "electron_affinity_eV": 2.76, "ionisation_energy_hse06_eV": 9.21, "electron_affinity_hse06_eV": 2.42, "gap_at_face_eV": 3.86, "filled_surface_states_above_valence_top_eV": 1.59, "empty_surface_states_below_conduction_bottom_eV": 0.18, "tensile_surface_stress_averaged_over_directions_N_per_m": 0.6, "outer_atoms_move_out_from_slab_middle_A": {"B": -0.29}}, "ground_state": {"method": "r²SCAN", "program": "dft", "energy_above_hull_meV_per_atom": 0, "magnetic_order": "none"}, "notes_on_the_results": {"notes": ["Relaxing forms new B–O bonds of 1.23 Å in place of severed ones.", "It moves O atoms by up to 4.1 Å, so the values are of a face that has rearranged, and may no longer end as it was cut.", "The face's states suggest that broken B–O bonds are left dangling, and a face that rebonds can have a far lower energy and other band edges.", "Another cut of this face gives 2.02 J/m²."]}, "run_times": {"this_property": ["The learned potential PET-OMat, first guess at the structure, which DFT may not use (30 atoms): 11 s on 4 vCPUs (Intel Xeon).", "The learned potential PET-OMat, screening and relaxations of candidate slabs, 6 runs: from 2.3 min (at most 128 atoms, 1 face) to 15 min (at most 128 atoms, 12 faces) on 16 vCPUs, summing to 43 min.", "r²SCAN single point, 13 runs: from 21 s (60 atoms, 9 k-points, cell with vacuum) to 5.6 min (150 atoms, 40 k-points, cell with vacuum) on 16 vCPUs (AMD EPYC), summing to 19 min.", "r²SCAN single point, 9 runs: from 13 s (30 atoms, 48 k-points) to 11 min (30 atoms, 760 k-points) on 4 vCPUs, summing to 15 min.", "r²SCAN single point (30 atoms, 900 k-points): 4 s on one H100 GPU.", "r²SCAN relaxation in a fixed cell, 6 runs (cell with vacuum): from 25 s (90 atoms, 6 k-points, 7 steps) to 51 s (60 atoms, 6 k-points, 12 steps) on 16 vCPUs (AMD EPYC), summing to 3.6 min.", "r²SCAN single point with band energies, 3 runs (90 atoms, cell with vacuum): from 46 s (9 k-points, bands at 16 k-points) to 66 s (12 k-points, bands at 22 k-points) on 16 vCPUs (AMD EPYC), summing to 2.7 min.", "r²SCAN single point with band energies (30 atoms, 36 k-points, bands at 1 k-point): 18 s on 4 vCPUs (AMD EPYC).", "HSE06 single point with band energies (30 atoms, 36 k-points, bands at 1 k-point): 36 s on 16 vCPUs (AMD EPYC).", "HSE06 single point, 3 runs (60 atoms, cell with vacuum): from 7.0 min (4 k-points) to 8.6 min (6 k-points) on 16 vCPUs (AMD EPYC), summing to 23 min.", "Together these used 26 vCPU-hours and 4 s of an H100.", "These runs were for 6 cuts of its faces together."]}}